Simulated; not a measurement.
{"formula": "BiSiTe3", "space_group": "P-31m", "property": "lattice thermal conductivity", "of": {"temperature_K": 300}, "method": {"name": "the phonons' Boltzmann equation with three-phonon, four-phonon and isotope scattering, and wave-like tunnelling between branches, on forces from r²SCAN+rVV10", "program": "The DFT code, phono3py 4.13 and FourPhonon 1.3, with our own scripts for the force constants", "known_error": "In our test of r²SCAN+rVV10 near 300 K on 14 crystals of layers or chains, and none of molecules, it was typically a factor of 1.4 from the measured value, and mostly too high."}, "notes": ["The crystal is taken as perfectly ordered, and any mixing of its elements on one kind of site, as in a solid solution, would usually lower the conductivity, and greatly if their masses differ widely.", "The conductivity is a mean over directions, for the perfect lattice as it is at 0 K, whether or not that survives to this temperature.", "The force constants were fitted to the forces in 96 randomly displaced supercells, with Born charges found by perturbation theory with r²SCAN.", "Across weak bonds the value is the least sure: in three layered crystals, other random supercells moved it by 11 to 24%, and the ratio of the best direction to the worst by up to 37%.", "The strongest bonds set the cubic forces' share, which says little of a loosely held atom.", "The carriers' medians are weighted by the heat that each mode carries, and that of the free path needn't be the product of the other two. These medians follow whichever modes still carry the heat, so more scattering can raise them.", "The carriers' speed along a direction is only its part that way, and the figures that name no direction are of the mean.", "Branches are counted from the lowest at each wavevector.", "The phonons' mesh has 1,089 wavevectors, and a listed mode's share of the heat is that of all its equivalent wavevectors together. The modes nearest Γ also stand for the longer waves that the mesh misses, so their shares, and those of the lowest frequencies, depend on the mesh.", "Tunnelling between branches is in the conductivity, and is left out of the shares of the heat and of the medians.", "The grains' walls are taken to scatter every phonon. The values by axis within one grain have the bulk crystal's tunnelling.", "Wavevectors q are in the reciprocal axes of the conventional cell.", "The vibrations are calculated without spin–orbit coupling, which can shift them with such heavy atoms.", "The remaining notes are on the crystal's structure and ground state.", "The ground state's two gaps alone don't show whether spin–orbit coupling has inverted the bands.", "Without spin–orbit coupling, the gap in r²SCAN+rVV10 of a compound of Pb, Bi or Po can be far wider than the real one, as it is in PbTe and Bi₂Te₃.", "With spin–orbit coupling a gap in r²SCAN+rVV10 is usually too narrow, unless the bands are inverted, so it needn't be nearer the real one than the gap without."], "values": {"conductivity_W_per_m_K": 2.3, "conductivity_by_axis_W_per_m_K": {"a": 3.0, "b": 3.0, "c": 0.94}, "isotopically_pure_conductivity_W_per_m_K": 2.3, "conductivity_in_100_nm_grains_W_per_m_K": 1.4, "conductivity_by_axis_within_one_100_nm_grain_W_per_m_K": {"a": 1.9, "b": 1.9, "c": 0.53}, "frequency_below_which_heat_is_carried_in_100_nm_grains_cm-1": {"50%": 31, "90%": 83}, "percent_of_heat_by_the_lowest_three_branches_in_100_nm_grains": 51, "lattice_thermal_diffusivity_mm2_per_s": 2.0, "isochoric_heat_capacity_MJ_per_m3_K": 1.16, "heat_carriers": {"median_free_path_nm": 57, "median_speed_km_per_s": 1.4, "median_lifetime_ps": 30, "percent_of_heat_capacity_that_carries_half_the_heat": 1.3}, "heat_carriers_along_the_best_direction": {"median_speed_km_per_s": 1.1, "median_lifetime_ps": 28, "percent_of_heat_capacity_that_carries_half_the_heat": 0.84}, "heat_carriers_along_the_worst_direction": {"median_speed_km_per_s": 0.86, "median_lifetime_ps": 58, "percent_of_heat_capacity_that_carries_half_the_heat": 0.3}, "frequency_below_which_heat_is_carried_cm-1": {"50%": 25, "90%": 61}, "percent_of_heat_by_frequency_cm-1": {"0 to 10": 5, "10 to 20": 34, "20 to 30": 24, "30 to 40": 13, "40 to 50": 7, "50 to 60": 7, "60 to 70": 2, "70 to 80": 1, "80 to 90": 2, "90 to 100": 2, "over 100": 3}, "percent_of_heat_by_branch": {"1": 25, "2": 19, "3": 19, "4": 18, "5": 5, "6": 4, "7 to 30": 10}, "modes_that_carry_the_most_heat": [{"branch": 3, "at": "q = (1/11, 0, 0)", "equivalent_wavevectors": 6, "frequency_cm-1": 15, "speed_km_per_s": 3.0, "lifetime_ps": 110, "percent_of_heat": 5.5}, {"branch": 3, "at": "q = (1/11, 0, 1/9)", "equivalent_wavevectors": 12, "frequency_cm-1": 17, "speed_km_per_s": 2.7, "lifetime_ps": 73, "percent_of_heat": 5.3}, {"branch": 1, "at": "q = (1/11, 0, 1/9)", "equivalent_wavevectors": 12, "frequency_cm-1": 10, "speed_km_per_s": 1.7, "lifetime_ps": 140, "percent_of_heat": 3.9}, {"branch": 2, "at": "q = (1/11, 0, 1/9)", "equivalent_wavevectors": 12, "frequency_cm-1": 10, "speed_km_per_s": 1.5, "lifetime_ps": 120, "percent_of_heat": 2.6}, {"branch": 2, "at": "q = (1/11, 0, 0)", "equivalent_wavevectors": 6, "frequency_cm-1": 9, "speed_km_per_s": 1.8, "lifetime_ps": 130, "percent_of_heat": 2.3}, {"branch": 1, "at": "q = (1/11, 0, 0)", "equivalent_wavevectors": 6, "frequency_cm-1": 6, "speed_km_per_s": 1.1, "lifetime_ps": 200, "percent_of_heat": 1.5}, {"branch": 3, "at": "q = (0, 0, 1/9)", "equivalent_wavevectors": 2, "frequency_cm-1": 10, "speed_km_per_s": 2.0, "lifetime_ps": 170, "percent_of_heat": 1.4}, {"branch": 4, "at": "q = (2/11, 0, 1/9)", "equivalent_wavevectors": 12, "frequency_cm-1": 30, "speed_km_per_s": 2.6, "lifetime_ps": 26, "percent_of_heat": 1.3}], "heat_capacity_weighted_anharmonic_linewidth_percent_of_frequency": 1.3, "cubic_forces_at_classical_thermal_displacements_percent_of_harmonic": 19, "four_phonon_percent_of_heat_carrying_phonons_scattering": 8, "tunnelling_percent_of_conductivity": 3}, "measured": ["Measured on SiBiTe3 (R-3): thermal conductivity 0.84 W/(m K) (single crystal, 320 K, less the electrons' part).", "Measured on SiBiTe3 (R-3): thermal conductivity 1.01 W/(m K) (polycrystal, 310 K, less the electrons' part).", "Measured on SiBiTe3 (R-3): thermal conductivity 0.85 W/(m K) (polycrystal, 310 K, less the electrons' part)."], "structure": {"cell": {"a": 7.294, "c": 7.306}, "sites": [["Bi", "2c", "1/3", "2/3", 0], ["Si", "2e", 0, 0, 0.1584], ["Te", "6k", 0.3265, 0, 0.2725]], "relaxed_in": "r²SCAN+rVV10", "starting_structure": "a calculated one, made by putting other elements into a structure from the Materials Project or the Crystallography Open Database and relaxing it with the learned potential PET-OMat"}, "ground_state": {"method": "r²SCAN+rVV10", "program": "dft", "energy_above_hull_meV_per_atom": 0, "magnetic_order": "none"}, "notes_on_the_results": {"notes": ["The conductivity would be 10% higher without four-phonon scattering, and 3% lower in the relaxation-time approximation.", "Our own correction for the longest sound waves, which phono3py's mesh samples poorly, gives 10% of the conductivity.", "Tunnelling isn't calculated again for the mean values without four-phonon scattering, with one isotope of each element and in grains, but is held at 0.07 W/(m K).", "By the fitted force constants, the lowest optical mode at Γ is 26 cm⁻¹, with 51% of its kinetic energy on Bi and 49% on Te; and the lowest mode of the waves that double the cell, at A, is 17 cm⁻¹, moving the atoms mostly perpendicular to c, with 56% of its kinetic energy on Te and 40% on Bi. Under 40 cm⁻¹ the fit can be off by tens of cm⁻¹, and can hide a weak instability.", "A separate calculation of its harmonic spectrum, by frozen waves, found no imaginary mode at its own wavevectors."]}, "run_times": {"this_property": ["Drawing of randomly displaced supercells: 1 s on 4 vCPUs (Intel Xeon).", "r²SCAN+rVV10 single point, 100 runs: from 9 s (30 atoms, 2×2×2 k-mesh) to 35 s (50 atoms, 2×2×2 k-mesh) on 16 vCPUs (AMD EPYC), summing to 30 min.", "r²SCAN DFPT permittivity and Born charges with their ground state (10 atoms, 81 k-points, 375-point k-mesh for the density and further k-points of its own for the field's response): 6.7 min on 4 vCPUs (Intel Xeon 6975P-C).", "phono3py and FourPhonon, phonon Boltzmann transport with three-phonon scattering and randomly sampled four-phonon processes, after a fit of force constants to given forces (10 atoms, 1,089 three-phonon q-points): 5.8 min on 16 vCPUs (AMD EPYC).", "Together these used 9.9 vCPU-hours."]}}